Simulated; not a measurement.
{"formula": "Y3SbSe2", "space_group": "Immm", "property": "Mössbauer parameters", "of": {"nucleus": "121Sb"}, "method": {"name": "r²SCAN+rVV10", "program": "dft", "known_error": "In our tests its isomer shifts missed 16 measured ones by 0.5 mm/s on average, and its quadrupole couplings missed 83 measured ones of various elements, three of them Sb's, by 10% in the median."}, "notes": ["The parameters are for atoms at rest. Velocities are for the γ ray of 37.13 keV. The coupling is eQVzz, for the ground level's tabulated quadrupole moment Q of −543 mb (Stone, IAEA, INDC(NDS)-0833, 2021).", "The isomer shift is against InSb, from the density at the nucleus by a straight line that is fitted to the measured shifts of 16 sites. In our tests that line put InSb itself at +0.47 mm/s, and not at zero. How well it ranks similar crystals hasn't been tested.", "Spin–orbit coupling is left out, which can move the gradients at and beside Sb. In our tests it moved some heavy elements' by next to nothing, and Bi's in Bi₂Se₃ by over half."], "caution": "Some of these results are doubtful; see the notes after them.", "structure": {"cell": {"a": 4.168, "b": 5.913, "c": 12.475}, "sites": [["Y", "2a", 0, 0, 0], ["Y", "4i", 0, 0, 0.3263], ["Sb", "2d", 0.5, 0, 0.5], ["Se", "4j", 0.5, 0, 0.165]], "relaxed_in": "r²SCAN+rVV10", "starting_structure": "a calculated one from the Alexandria database"}, "values": {"sites": {"Sb": {"isomer_shift_mm_per_s": 1.75, "quadrupole_coupling_mm_per_s": -0.63, "Vzz_1e21_V_per_m2": 1.43, "asymmetry": 0.02, "Vzz_axis": "along c"}}}, "ground_state": {"method": "r²SCAN+rVV10", "program": "dft", "energy_above_hull_meV_per_atom": 7, "magnetic_order": "none"}, "notes_on_the_results": {"notes": ["At Sb, a coarser mesh of k-points changes the quadrupole coupling by 0.08 mm/s.", "By Löwdin's projections, Sb's valence shell holds 1.47 s and 4.01 p electrons, of which the p orbital along the axis of Vzz holds 1.34 electrons, and the two across it 1.33 each on average. These counts move charge from anions to cations, so they compare only between sites with like neighbours, and to about 0.03 electron. In our tests an imbalance of under 0.2 electron followed the gradient poorly. In a few test crystals an s electron was worth about −19 mm/s of shift, and a p electron +1."]}, "run_times": {"this_property": ["r²SCAN+rVV10 single point with electric field gradients, 2 runs (6 atoms): 10 s (1,125 k-points) and 16 s (2,560 k-points) on 16 vCPUs (AMD EPYC).", "r²SCAN+rVV10 single point (6 atoms, 560 k-points): 24 s on 4 vCPUs (AMD EPYC).", "Together these used 8.5 vCPU-minutes."]}}